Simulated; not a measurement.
{"formula": "TbB3O6", "space_group": "C2/c", "property": "Bader charges", "method": {"name": "r²SCAN, with Bader's analysis of the density", "program": "our DFT code", "known_error": "In our tests on ten compounds of lanthanides with 4f in the core, our DFT code's charge on the lanthanide was 0.03 to 0.08 e higher than VASP's, and no other element's differed by more."}, "notes": ["Sites are numbered by element in the order of the structure's list, and are given only where an element's atoms differ by 0.05 e or more.", "A Bader charge is not an oxidation state: in a salt it's usually smaller, and in an alloy it also counts how the atoms share the space.", "Our own script averages the atoms' charges, and gives any maximum of the density on a bond between two like atoms of a non-metal or metalloid to those atoms.", "The remaining notes are on the crystal's structure and ground state.", "A real form can lie above another if it is made at high pressure or temperature. DFT can also misrank two forms, as r²SCAN puts rutile above anatase, and hcp Co above bcc.", "Tb is calculated as trivalent, with its 4f electrons held in the core, so their moment and levels are left out. Its PAW file is pslibrary's, regenerated with an added f projector that was set by agreement with VASP.", "Tb's filled 4f level can really lie above the anions' bands, and narrow the gap greatly.", "The gap in r²SCAN is usually too narrow, unless a real 4f level lies inside it."], "caution": "The crystal's structure or ground state is in some doubt; see the notes after the results.", "structure": {"cell": {"a": 9.613, "b": 7.992, "c": 6.178, "beta": 126.03}, "sites": [["Tb", "4e", 0, 0.2019, 0.25], ["B", "4e", 0, 0.7799, 0.25], ["B", "8f", 0.225, 0.4367, 0.0898], ["O", "8f", 0.1011, 0.3135, 0.997], ["O", "8f", 0.1045, 0.1094, 0.7055], ["O", "8f", 0.2005, 0.4061, 0.5061]], "relaxed_in": "r²SCAN", "starting_structure": "a measured one from the Crystallography Open Database"}, "values": {"mean_charges_e": {"Tb": 2.32, "B": 2.44, "O": -1.61}, "charges_of_unlike_sites_e": {"O1": -1.64, "O2": -1.63, "O3": -1.56}, "mean_basin_volumes_Å3": {"Tb": 13.3, "B": 1.3, "O": 13.1}}, "ground_state": {"method": "r²SCAN", "program": "our DFT code", "energy_above_hull_meV_per_atom": 25, "magnetic_order_without_4f_moments": "none"}, "notes_on_the_results": {"notes": ["The remaining notes are on the crystal's structure and ground state.", "The crystal lies 25 meV per atom above another structure of this formula, one from the Materials Project in space group Pnma."]}, "run_times": {"this_property": ["Our DFT code, r²SCAN single point with Bader charges (20 atoms, 6×6×6 k-mesh): 20 s on 16 vCPUs (AMD EPYC)."]}}